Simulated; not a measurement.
{"formula": "SrAs", "space_group": "P-62m", "property": "quasiparticle band gap", "method": {"name": "G₀W₀ from r²SCAN, without phonons or spin–orbit coupling, but for the values that name the coupling", "program": "dft", "known_error": "In our tests on 44 semiconductors without heavy atoms, none an oxide, G₀W₀ from r²SCAN missed the measured band gap by 0.15 eV on average, and was more often too wide."}, "notes": ["For the gap with spin–orbit coupling, each band edge is moved as the coupling moves it in r²SCAN.", "The DFT code gives the quasiparticle levels, and our own scripts extrapolate them in plane waves and k-points and interpolate them onto a denser mesh of k-points."], "values": {"band_gap_eV": 1.19, "gap_type": "indirect", "valence_top_at": "Γ", "conduction_bottom_at": "A", "least_direct_gap_eV": 1.99, "least_direct_gap_at": "A", "numerical_error_eV": 0.11, "quasiparticle_weight_at_valence_top": 0.77, "quasiparticle_weight_at_conduction_bottom": 0.77, "gap_between_the_same_states_in_r²SCAN_eV": 0.33, "gap_between_the_same_states_with_bare_exchange_eV": 5.7, "band_gap_with_spin_orbit_eV": 1.11, "least_direct_gap_with_spin_orbit_eV": 1.93}, "structure": {"cell": {"a": 8.268, "c": 6.188}, "sites": [["Sr", "3f", 0.3116, 0, 0], ["Sr", "3g", 0.646, 0, 0.5], ["As", "2e", 0, 0, 0.298], ["As", "4h", "1/3", "2/3", 0.2076]], "relaxed_in": "r²SCAN+rVV10", "starting_structure": "a calculated one from the Materials Project"}, "ground_state": {"method": "r²SCAN+rVV10", "program": "dft", "energy_above_hull_meV_per_atom": 0, "band_gap_eV": 0.31, "magnetic_order": "none"}, "notes_on_the_results": {"notes": ["G₀W₀ starts from r²SCAN without rVV10, whose gap on this structure is 0.33 eV.", "On 27 k-points, with the screening and the empty bands cut off at 100 eV, G₀W₀'s gap is an unconverged 1.17 eV. Extrapolating the mesh, from 12 and 27 points, changes that by +0.01 eV. Extrapolating the basis, by runs with harder PAW files and cutoffs of up to 260 eV on a coarser mesh, and by a remainder that is fitted to higher cutoffs in small cells, changes it by +0.01 eV. An edge lies between the mesh's points, where the correction is interpolated. The numerical error is about ±0.11 eV, mostly from interpolating between the mesh's k-points."]}, "run_times": {"this_property": ["G₀W₀@r²SCAN quasiparticle energies with their ground state, 4 runs (12 atoms): from 23 s (2 k-points, 907 bands, 100 eV screening cutoff) to 76 s (2 k-points, 1,838 bands, 165 eV screening cutoff) on 4 vCPUs (Intel Xeon), summing to 3.5 min.", "G₀W₀@r²SCAN quasiparticle energies with their ground state, 2 runs (12 atoms): 45 s (3×3×3 k-mesh, 907 bands, 100 eV screening cutoff) and 82 s (2 k-points, 3,562 bands, 260 eV screening cutoff) on 16 vCPUs (Intel Xeon).", "r²SCAN+rVV10 single point with band energies, 2 runs (12 atoms, 80 k-points): 15 s (bands at 1 k-point) and 24 s (bands at 6 k-points) on 4 vCPUs (Intel Xeon).", "r²SCAN single point, 2 runs (12 atoms): 14 s (36 k-points) and 22 s (150 k-points) on 4 vCPUs (AMD EPYC).", "r²SCAN single point with band energies (12 atoms, 80 k-points, bands at 64 k-points): 15 s on 16 vCPUs (AMD EPYC).", "r²SCAN single point with band energies, 2 runs (12 atoms, 80 k-points): 16 s (bands at 6 k-points) and 21 s (bands at 12 k-points) on 4 vCPUs (AMD EPYC).", "r²SCAN+SOC single point with band energies (12 atoms, 80 k-points, with a search for the band edges over many further k-points): 46 s on 16 vCPUs (Intel Xeon).", "r²SCAN single point with band energies (12 atoms, 80 k-points, bands at 1 k-point): 17 s on 4 vCPUs (Intel Xeon).", "Together these used 73 vCPU-minutes."]}}